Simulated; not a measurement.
{"formula": "NiCo2O6", "space_group": "Cmce", "property": "electronic permittivity and Born charges", "method": {"name": "HSE06 perturbation theory, with the ions held, on the structure from r²SCAN+U+rVV10 (U = 2.4 eV on Ni and 2.3 eV on Co), in its magnetic order", "program": "dft", "known_error": "In our tests of HSE06 on 15 magnetic insulators, beside four in which it gave no value or didn't finish, the electronic permittivity was typically 6% from the measured one, and no crystal's mean error was much over 10%, except in two compounds of Eu, whose values were 20 and 51% too high, but no tested crystal was made of layers or chains."}, "notes": ["The indices and the reflectance, at normal incidence, hold well below the gap and above the vibrations, and the polarisability is by Clausius and Mossotti's relation. A single permittivity is a mean over directions, and the single index and the reflectance follow from the mean electronic permittivity. The principal indices are listed lowest first, and the birefringence is their spread.", "Tensors have x along a and y in the plane of a and b, and a Born tensor is that of the atom at its site's listed position, with a row for each direction of the field. An element's sites are numbered in the structure's order.", "The remaining notes are on the crystal's structure and ground state.", "In our tests on oxides, the gap in r²SCAN with a U missed measured ones by 0.5 eV on average, and was about as often too wide as too narrow.", "r²SCAN+U+rVV10 can choose the wrong magnetic order, or give one to a crystal that really has none."], "caution": "Some of these results are doubtful; see the notes after them.", "values": {"electronic_permittivity": 8.31, "refractive_index": 2.88, "principal_refractive_indices": [1.805, 3.27, 3.315], "birefringence": 1.51, "reflectance_below_the_gap": 0.235, "electronic_polarisability_Å3_per_formula_unit": 15.1, "electronic_permittivity_tensor": [[11.0, 0, 0], [0, 10.7, 0], [0, 0, 3.26]], "born_charges_e": [{"site": "Ni", "mean": 3.39, "tensor": [[4.8, 0, 0], [0, 4.73, 0.01], [0, 0.04, 0.65]]}, {"site": "Co", "mean": 3.98, "tensor": [[5.42, 0, 0], [0, 5.39, -0.02], [0, 0.02, 1.11]]}, {"site": "O1", "mean": -1.88, "tensor": [[-2.62, 0, 0], [0, -2.55, -0.02], [0, 0.04, -0.47]]}, {"site": "O2", "mean": -1.89, "tensor": [[-2.6, 0.02, 0.01], [0.02, -2.6, 0.04], [0.02, 0.01, -0.48]]}]}, "structure": {"cell": {"a": 8.4, "b": 4.828, "c": 8.818}, "sites": [["Ni", "4a", 0, 0, 0], ["Co", "8d", 0.3334, 0, 0], ["O", "8f", 0, 0.1674, 0.3944], ["O", "16g", 0.166, 0.1657, 0.1057]], "relaxed_in": "r²SCAN+U+rVV10 (U = 2.4 eV on Ni and 2.3 eV on Co)", "starting_structure": "a calculated one from the Materials Project"}, "ground_state": {"method": "r²SCAN+U+rVV10", "program": "dft", "energy_above_hull_meV_per_atom": 188, "magnetic_order": "antiferromagnetic"}, "notes_on_the_results": {"notes": ["Light that passes straight through the layers has indices of 3.270 and 3.315, which differ by 0.045.", "Where the gap without exact exchange is narrow or closed, as it is here, HSE06's electronic permittivity can be far off.", "The structure's stability wasn't tested in HSE06. In r²SCAN+U+rVV10 a vibration at Γ is imaginary, at 28i cm⁻¹."]}, "run_times": {"this_property": ["HSE06 single point (18 atoms, 48 k-points, spin-polarised): 6.7 min on 16 vCPUs (Intel Xeon).", "HSE06 DFPT permittivity and Born charges with their ground state (18 atoms, 48 k-points, further k-points of its own for the field's response, spin-polarised): 12 min on 32 vCPUs (Intel Xeon).", "Together these used 8.3 vCPU-hours."]}}